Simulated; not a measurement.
{"series": "Ions by the loss of X from In(C2H4)X3, in the gas", "what_changes": "the ligand X", "about": "These values are gathered from the members' own records, and the series may have further members that aren't given here. A pair of members is compared in the methods that have both. The methods disagree on it if two put it in opposite orders, each by more than any stated margin, and it's otherwise too close to tell if one is within that margin. Signs are counted likewise. A percentage is null where the mean size is within the margin. Agreement between methods doesn't show that they're right.", "quantities": [{"quantity": "the threshold at 0 K of dissociative attachment, with the electron on what is lost, in eV", "methods_and_checks": ["A threshold is the least energy that an electron has to bring for the parts at rest, with no barrier or resonance calculated, and a negative one means that the step gives out energy. Single points in PySCF, in a triple-zeta basis with diffuse functions (quadruple zeta for CCSD(T)), on ωB97X-D3(BJ) structures, with a shared spin–orbit shift and, unless the value is vertical, zero-point energy. A member may never have been made. Each ion has the lowest form that any start reached. Other isomers weren't searched for, and may lie lower. Thresholds of attachment aren't checked against measurements."], "members": [{"member": "e⁻ + InH3(C2H4) → InH2(C2H4) + H⁻ (X = H)", "ωB97M-V": 2.27, "PBE0-D3(BJ)": 2.19, "r²SCAN-D4": 2.12, "B2GP-PLYP-D3(BJ)": 2.41, "CCSD(T)": 2.31}, {"member": "e⁻ + InMe3(C2H4) → InMe2(C2H4) + CH3⁻ (X = Me)", "ωB97M-V": 2.68, "PBE0-D3(BJ)": 2.56, "r²SCAN-D4": 2.46, "B2GP-PLYP-D3(BJ)": 2.7, "CCSD(T)": 2.68}, {"member": "e⁻ + InF3(C2H4) → InF2(C2H4) + F⁻ (X = F)", "ωB97M-V": 1.35, "PBE0-D3(BJ)": 1.27, "r²SCAN-D4": 1.31, "B2GP-PLYP-D3(BJ)": 1.28, "CCSD(T)": 1.42}, {"member": "e⁻ + InBr3(C2H4) → InBr2(C2H4) + Br⁻ (X = Br)", "ωB97M-V": 0.05, "PBE0-D3(BJ)": 0.0, "r²SCAN-D4": -0.05, "B2GP-PLYP-D3(BJ)": 0.06, "CCSD(T)": 0.07}], "agreement": {"margin": 0.05, "all methods": {"on_each_member's_sign": {"agree": 3, "disagree": 0, "too_close_to_tell": 1}, "on_each_pair's_order": {"agree": 6, "disagree": 0}}, "PBE0-D3(BJ) against ωB97M-V": {"on_each_member's_sign": {"agree": 3, "disagree": 0, "too_close_to_tell": 1}, "on_each_pair's_order": {"agree": 6, "disagree": 0}, "mean_difference": -0.0825, "mean_absolute_difference_as_percent_of_the_mean_size": 5.2, "mean_absolute_difference_in_changes_between_members_as_percent_of_their_mean_size": 2.4}, "r²SCAN-D4 against ωB97M-V": {"on_each_member's_sign": {"agree": 3, "disagree": 0, "too_close_to_tell": 1}, "on_each_pair's_order": {"agree": 6, "disagree": 0}, "mean_difference": -0.128, "mean_absolute_difference_as_percent_of_the_mean_size": 8.0, "mean_absolute_difference_in_changes_between_members_as_percent_of_their_mean_size": 6.7}, "B2GP-PLYP-D3(BJ) against ωB97M-V": {"on_each_member's_sign": {"agree": 3, "disagree": 0, "too_close_to_tell": 1}, "on_each_pair's_order": {"agree": 6, "disagree": 0}, "mean_difference": 0.025, "mean_absolute_difference_as_percent_of_the_mean_size": 3.8, "mean_absolute_difference_in_changes_between_members_as_percent_of_their_mean_size": 7.3}, "CCSD(T) against ωB97M-V": {"on_each_member's_sign": {"agree": 3, "disagree": 0, "too_close_to_tell": 1}, "on_each_pair's_order": {"agree": 6, "disagree": 0}, "mean_difference": 0.0325, "mean_absolute_difference_as_percent_of_the_mean_size": 2.0, "mean_absolute_difference_in_changes_between_members_as_percent_of_their_mean_size": 2.6}}}, {"quantity": "the threshold at 0 K of dissociative ionisation, in eV", "methods_and_checks": ["A threshold is the least energy that an electron has to bring for the parts at rest, with no barrier or resonance calculated, and a negative one means that the step gives out energy. Single points in PySCF, in a triple-zeta basis with diffuse functions (quadruple zeta for CCSD(T)), on ωB97X-D3(BJ) structures, with a shared spin–orbit shift and, unless the value is vertical, zero-point energy. A member may never have been made. Each ion has the lowest form that any start reached. Other isomers weren't searched for, and may lie lower. The check that follows covers only the members that are marked as within it. On 16 measured thresholds of dissociative ionisation (of halomethanes, three hydrides and three carbonyls), ωB97M-V is off by a mean of 0.25 eV (2.1%), which passes the limit of 3% that was set beforehand, as do its trends."], "members": [{"member": "e⁻ + InH3(C2H4) → InH2(C2H4)⁺ + H + 2 e⁻ (X = H)", "ωB97M-V": 9.11, "PBE0-D3(BJ)": 8.99, "r²SCAN-D4": 9.1, "B2GP-PLYP-D3(BJ)": 8.98, "CCSD(T)": 9.13}, {"member": "e⁻ + InMe3(C2H4) → InMe2(C2H4)⁺ + CH3 + 2 e⁻ (X = Me)", "ωB97M-V": 8.18, "PBE0-D3(BJ)": 8.02, "r²SCAN-D4": 7.93, "B2GP-PLYP-D3(BJ)": 8.05, "CCSD(T)": 8.2}, {"member": "e⁻ + InF3(C2H4) → InF2(C2H4)⁺ + F + 2 e⁻ (X = F)", "ωB97M-V": 12.39, "PBE0-D3(BJ)": 12.23, "r²SCAN-D4": 12.4, "B2GP-PLYP-D3(BJ)": 12.37, "CCSD(T)": 12.5}, {"member": "e⁻ + InBr3(C2H4) → InBr2(C2H4)⁺ + Br + 2 e⁻ (X = Br)", "ωB97M-V": 10.31, "PBE0-D3(BJ)": 10.33, "r²SCAN-D4": 10.4, "B2GP-PLYP-D3(BJ)": 10.35, "CCSD(T)": 10.38}], "agreement": {"margin": 0.05, "all methods": {"on_each_member's_sign": {"agree": 4, "disagree": 0}, "on_each_pair's_order": {"agree": 6, "disagree": 0}}, "PBE0-D3(BJ) against ωB97M-V": {"on_each_member's_sign": {"agree": 4, "disagree": 0}, "on_each_pair's_order": {"agree": 6, "disagree": 0}, "mean_difference": -0.105, "mean_absolute_difference_as_percent_of_the_mean_size": 1.2, "mean_absolute_difference_in_changes_between_members_as_percent_of_their_mean_size": 4.2}, "r²SCAN-D4 against ωB97M-V": {"on_each_member's_sign": {"agree": 4, "disagree": 0}, "on_each_pair's_order": {"agree": 6, "disagree": 0}, "mean_difference": -0.04, "mean_absolute_difference_as_percent_of_the_mean_size": 0.9, "mean_absolute_difference_in_changes_between_members_as_percent_of_their_mean_size": 7.5}, "B2GP-PLYP-D3(BJ) against ωB97M-V": {"on_each_member's_sign": {"agree": 4, "disagree": 0}, "on_each_pair's_order": {"agree": 6, "disagree": 0}, "mean_difference": -0.06, "mean_absolute_difference_as_percent_of_the_mean_size": 0.8, "mean_absolute_difference_in_changes_between_members_as_percent_of_their_mean_size": 4.5}, "CCSD(T) against ωB97M-V": {"on_each_member's_sign": {"agree": 4, "disagree": 0}, "on_each_pair's_order": {"agree": 6, "disagree": 0}, "mean_difference": 0.055, "mean_absolute_difference_as_percent_of_the_mean_size": 0.6, "mean_absolute_difference_in_changes_between_members_as_percent_of_their_mean_size": 2.3}}}, {"quantity": "the threshold at 0 K of dissociative attachment, with the electron on what remains, in eV", "methods_and_checks": ["A threshold is the least energy that an electron has to bring for the parts at rest, with no barrier or resonance calculated, and a negative one means that the step gives out energy. Single points in PySCF, in a triple-zeta basis with diffuse functions (quadruple zeta for CCSD(T)), on ωB97X-D3(BJ) structures, with a shared spin–orbit shift and, unless the value is vertical, zero-point energy. A member may never have been made. Each ion has the lowest form that any start reached. Other isomers weren't searched for, and may lie lower. Thresholds of attachment aren't checked against measurements."], "members": [{"member": "e⁻ + InH3(C2H4) → InH2(C2H4)⁻ + H (X = H)", "ωB97M-V": 1.87, "PBE0-D3(BJ)": 1.72, "r²SCAN-D4": 1.72, "B2GP-PLYP-D3(BJ)": 1.78, "CCSD(T)": 1.8}, {"member": "e⁻ + InMe3(C2H4) → InMe2(C2H4)⁻ (as loosely held pieces) + CH3 (X = Me)", "note": "InMe2(C2H4)⁻ has 2 stretched or broken In–C bonds (3.10, 3.15 Å). Without the long bonds, its pieces are C2H6In (Hirshfeld charge -0.96) and C2H4 (Hirshfeld charge -0.04). So this value isn't comparable with an intact ion's.", "ωB97M-V": 1.69, "PBE0-D3(BJ)": 1.6, "r²SCAN-D4": 1.39, "B2GP-PLYP-D3(BJ)": 1.59, "CCSD(T)": 1.59}, {"member": "e⁻ + InF3(C2H4) → InF2(C2H4)⁻ (as loosely held pieces) + F (X = F)", "note": "InF2(C2H4)⁻ has 2 stretched or broken In–C bonds (4.56, 4.58 Å). Without the long bonds, its pieces are InF2 (Hirshfeld charge -0.87) and C2H4 (Hirshfeld charge -0.13). So this value isn't comparable with an intact ion's.", "ωB97M-V": 1.7, "PBE0-D3(BJ)": 1.6, "r²SCAN-D4": 1.77, "B2GP-PLYP-D3(BJ)": 1.61, "CCSD(T)": 1.69}, {"member": "e⁻ + InBr3(C2H4) → InBr2(C2H4)⁻ + Br (X = Br)", "ωB97M-V": 0.17, "PBE0-D3(BJ)": 0.26, "r²SCAN-D4": 0.31, "B2GP-PLYP-D3(BJ)": 0.16, "CCSD(T)": 0.15}], "agreement": {"margin": 0.05, "all methods": {"on_each_member's_sign": {"agree": 4, "disagree": 0}, "on_each_pair's_order": {"agree": 4, "disagree": 0, "too_close_to_tell": 2}}, "PBE0-D3(BJ) against ωB97M-V": {"on_each_member's_sign": {"agree": 4, "disagree": 0}, "on_each_pair's_order": {"agree": 5, "disagree": 0, "too_close_to_tell": 1}, "mean_difference": -0.0625, "mean_absolute_difference_as_percent_of_the_mean_size": 7.9, "mean_absolute_difference_in_changes_between_members_as_percent_of_their_mean_size": 14.3}, "r²SCAN-D4 against ωB97M-V": {"on_each_member's_sign": {"agree": 4, "disagree": 0}, "on_each_pair's_order": {"agree": 4, "disagree": 0, "too_close_to_tell": 2}, "mean_difference": -0.06, "mean_absolute_difference_as_percent_of_the_mean_size": 12.2, "mean_absolute_difference_in_changes_between_members_as_percent_of_their_mean_size": 30.1}, "B2GP-PLYP-D3(BJ) against ωB97M-V": {"on_each_member's_sign": {"agree": 4, "disagree": 0}, "on_each_pair's_order": {"agree": 5, "disagree": 0, "too_close_to_tell": 1}, "mean_difference": -0.0725, "mean_absolute_difference_as_percent_of_the_mean_size": 5.3, "mean_absolute_difference_in_changes_between_members_as_percent_of_their_mean_size": 5.3}, "CCSD(T) against ωB97M-V": {"on_each_member's_sign": {"agree": 4, "disagree": 0}, "on_each_pair's_order": {"agree": 5, "disagree": 0, "too_close_to_tell": 1}, "mean_difference": -0.05, "mean_absolute_difference_as_percent_of_the_mean_size": 3.7, "mean_absolute_difference_in_changes_between_members_as_percent_of_their_mean_size": 6.3}}}]}